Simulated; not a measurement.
{"formula": "RbCuAlF6", "space_group": "Pnma", "property": "magnetic ground state among collinear orders", "method": {"name": "r²SCAN+U (U = 3 eV on Cu)", "program": "dft", "known_error": "It can choose the wrong order, or give one to a crystal that really has none, and on three antiferromagnets of divalent Cu in our tests, r²SCAN with a U made the strongest coupling 1.3 to 1.9 times the measured one. Its competing phases and elements may have used any of our builds. Put on one zero, their energies agreed within 0.13 meV per atom in nine of ten, but about one magnetic run in fifty ended in another state."}, "notes": ["The moments are spins alone, and a site's is that within a sphere whose radius is about 0.4 of its atom's shortest bond.", "In our tests on five chlorides and bromides, the gap in r²SCAN with a U was up to 1.5 eV too narrow. We have tested no fluoride, whose gap may be several eV too narrow."], "caution": "Some of these results are doubtful; see the notes after them.", "values": {"magnetic_order": "antiferromagnetic", "kind_of_order_is_decided_in_this_method": true, "net_moment_μB_per_formula_unit": 0.0, "site_moments_μB": {"Cu": [0.81, -0.81]}, "list_of_orders": [{"order": "the ground state's order (spins opposed in all of the Cu–Cu pairs at 3.40 Å, none at 6.13 Å and all at 6.51 Å)", "energy_meV_per_magnetic_atom": -9.3}, {"order": "spins opposed in all of the Cu–Cu pairs at 3.40 Å, half at 6.13 Å and half at 6.51 Å", "energy_meV_per_magnetic_atom": -9.3}, {"order": "spins opposed in all of the Cu–Cu pairs at 3.40 Å, all at 6.13 Å and none at 6.51 Å", "energy_meV_per_magnetic_atom": -9.3}, {"order": "spins opposed in half of the Cu–Cu pairs at 3.40 Å, half at 6.13 Å and all at 6.51 Å", "energy_meV_per_magnetic_atom": -4.7}, {"order": "parallel spins", "energy_meV_per_magnetic_atom": 0}]}, "structure": {"cell": {"a": 6.788, "b": 7.08, "c": 9.916}, "sites": [["Rb", "4c", 0.017, 0.25, 0.3759], ["Cu", "4c", 0.1983, 0.25, 0.7398], ["Al", "4a", 0, 0, 0], ["F", "4c", 0.0587, 0.25, 0.0235], ["F", "4c", 0.4409, 0.25, 0.8323], ["F", "8d", 0.1282, 0.0013, 0.8413], ["F", "8d", 0.2259, 0.5568, 0.0839]], "relaxed_in": "r²SCAN+U (U = 3 eV on Cu)", "starting_structure": "a calculated one from the Materials Project"}, "ground_state": {"method": "r²SCAN+U", "program": "dft", "energy_above_hull_meV_per_atom": 0}, "notes_on_the_results": {"notes": ["By their coarse meshes of k-points, the list's energies can be several meV off.", "Spins are opposed in all of the Cu–Cu pairs at 3.40 Å. The spins form alternating (111) layers, 2.1 to 2.3 Å apart.", "This is the lowest state found from 14 collinear starts. The list's distances and energies, per Cu, are from rougher runs with fewer k-points, on the structure relaxed from parallel spins. With the full k-points, and relaxed only where that promised a gain, this state lies 9.3 meV per Cu below parallel spins. Relaxing this order promised next to no gain, so its structure is the one to which the parallel start relaxed. The list leaves out further states, from −4.7 up.", "The electrons with a U may settle in several states, and this is the lowest that a search found in this cell."]}}